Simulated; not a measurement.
{"formula": "LaCo4Ga", "space_group": "P6/mmm", "property": "Bader charges", "method": {"name": "r²SCAN, with Bader's analysis of the density", "program": "our DFT code", "known_error": "In our tests on over 100 crystals, our DFT code's and VASP's mean charges of an element differed by 0.01 e in the median, and by about 0.3 e at most, in perchlorates, where our DFT code's match a calculation with all the electrons."}, "notes": ["Sites are numbered by element in the order of the structure's list, and are given only where an element's atoms differ by 0.05 e or more.", "A Bader charge is not an oxidation state: in a salt it's usually smaller, and in an alloy it also counts how the atoms share the space.", "Our own script averages the atoms' charges, and gives any maximum of the density on a bond between two like atoms of a non-metal or metalloid to those atoms.", "Electrons between the atoms, as in an electride, count as an atom's unless the density has a maximum there.", "The remaining notes are on the crystal's structure and ground state.", "r²SCAN puts the magnetic metals Cr, Fe and Co too low in energy beside many of their compounds, so one that has been made can seem unstable, most of all where that element is among its competing phases.", "r²SCAN can give a metal moments that are too large, or that the real one lacks, and can choose the wrong order."], "caution": "The crystal's structure or ground state is in some doubt; see the notes after the results.", "values": {"mean_charges_e": {"La": 1.39, "Co": -0.29, "Ga": -0.23}, "charges_of_unlike_sites_e": {"La1": 1.33, "La2": 1.42}, "mean_basin_volumes_Å3": {"La": 20.1, "Co": 13.8, "Ga": 16.3}}, "structure": {"cell": {"a": 8.954, "c": 3.956}, "sites": [["La", "1a", 0, 0, 0], ["La", "2c", "1/3", "2/3", 0], ["Co", "6j", 0.3122, 0, 0], ["Co", "6m", 0.165, 0.33, 0.5], ["Ga", "3g", 0.5, 0, 0.5]], "relaxed_in": "r²SCAN", "starting_structure": "a guess, made by putting other elements into another crystal's structure, and relaxing or resizing it with learned potentials"}, "ground_state": {"method": "r²SCAN", "program": "our DFT code", "energy_above_hull_meV_per_atom": 96, "magnetic_order": "antiferromagnetic"}, "notes_on_the_results": {"notes": ["The remaining notes are on the crystal's structure and ground state.", "Learned potentials relaxed some other structures of this formula and put them higher, and DFT didn't calculate them, so one may still be lower.", "In its magnetic order, a distortion strains the crystal by up to 0.2%, which is averaged out in the structure that is given."]}, "run_times": {"this_property": ["Our DFT code, r²SCAN single point with Bader charges (36 atoms, 234 k-points, spin-polarised): 7.5 min on 16 vCPUs (Intel Xeon)."]}}